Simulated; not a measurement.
{"formula": "Ra2MoF8", "space_group": "C2/m", "property": "effective masses", "method": {"name": "r²SCAN+U without spin–orbit coupling or phonons, as the bare bands' conductivity masses, averaged over each edge's carriers at 300 K", "program": "The DFT code and BoltzTraP2 26.3.1"}, "notes": ["A carrier's mass is the harmonic mean over directions.", "The distance to the next band is the least at one k-point, among the states within 0.1 eV of the edge.", "A density-of-states mass is that of one band with both spins which would hold as many carriers.", "Spin–orbit coupling on its heavy atoms can change the masses markedly.", "The moments are held in their order, which a real crystal may have lost at 300 K. Another order, even of nearly the same energy, can halve or double a heavy mass.", "Values are capped at 50 mₑ. A heavier mass is only rough, and the interpolation's noise can make it far too light.", "These masses can depend strongly on the U, and with the same U two codes differed by a quarter in one of our tests. Real carriers in such a crystal may hop as small polarons, which are left out.", "Coordinates of k are in the reciprocal axes of the conventional cell.", "The remaining notes are on the crystal's structure and ground state.", "Nearly all the compounds of Ra from which the hull is built are copies of like elements' compounds, so a missing competing phase is likelier than usual.", "The gap in r²SCAN+U may be too narrow, but a U on Mo or W can also open a gap in a crystal that is really a metal.", "r²SCAN+U can choose the wrong magnetic order, or give one to a crystal that really has none."], "caution": "Some of these results are doubtful; see the notes after them.", "structure": {"cell": {"a": 11.029, "b": 8.152, "c": 5.082, "beta": 109.08}, "sites": [["Ra", "4i", 0.335, 0, 0.642], ["Mo", "2a", 0, 0, 0], ["F", "4i", 0.1071, 0, 0.7679], ["F", "4i", 0.4113, 0, 0.1946], ["F", "8j", 0.1188, 0.165, 0.2424]], "relaxed_in": "r²SCAN+U (U = 2.7 eV on Mo)", "starting_structure": "a guess, made by putting other elements into another crystal's structure, with its cell estimated from like compounds, by learned potentials and a fit to DFT's volumes"}, "values": {"electron_mass_mₑ": "over 50", "electron_masses_by_direction_mₑ": {"along b": "over 50", "at 9° from the normal to the bc plane": "over 50", "at 9° from c": "over 50"}, "electron_density_of_states_mass_mₑ": 25, "effective_density_of_conduction_states_at_300_K_per_cm3": 3.2e+21, "conduction_bottom_at": "zone-boundary point k = (0, 0, 0.5)", "distance_to_the_next_conduction_band_of_its_spin_eV": 2.86, "distance_to_the_conduction_bottom_of_the_other_spin_eV": 1.13, "hole_mass_mₑ": 21, "hole_masses_by_direction_mₑ": {"along c": 7.6, "normal to the bc plane": "over 50", "along b": "over 50"}, "hole_density_of_states_mass_mₑ": 12, "effective_density_of_valence_states_at_300_K_per_cm3": 1e+21, "valence_top_at": "zone-boundary point k = (1, 0, 0)", "distance_to_the_next_valence_band_of_its_spin_eV": 0.26, "distance_to_the_valence_top_of_the_other_spin_eV": 1.71}, "ground_state": {"method": "r²SCAN+U", "program": "dft", "energy_above_hull_meV_per_atom": 40, "magnetic_order": "ferromagnetic", "kind_of_order_is_decided_in_this_method": false}, "notes_on_the_results": {"notes": ["The conduction band comes within 0.02 eV of its bottom at a point near k = (0, 0.67, 0) too.", "Electrons, whose edge lies at the zone-boundary point k = (0, 0, 0.5): 250 mₑ along b, 320 at 9° from the normal to the bc plane and 1200 at 9° from c, with a harmonic mean of 380. Their band comes within 0.02 eV of that edge at a point near k = (0, 0.67, 0), where the gap counts as direct. Their density-of-states mass, that of one band with both spins which would hold as many carriers as all their valleys do, is 25.1 mₑ. At the edge's own wavevector, the next band of its spin lies 3.44 eV higher. Among the states within 0.1 eV of the edge, that vertical distance falls to about 2.86 eV. The other spin's edge lies about 1.13 eV higher.", "The valence band comes within 0.02 eV of its top at a point near k = (0, 0.67, 0) too.", "Holes, whose edge lies at the zone-boundary point k = (1, 0, 0): 7.64 mₑ along c, 180 normal to the bc plane and 290 along b, with a harmonic mean of 21.4. Their band comes within 0.02 eV of that edge at a point near k = (0, 0.67, 0), where the gap counts as direct. Their density-of-states mass, that of one band with both spins which would hold as many carriers as all their valleys do, is 11.8 mₑ. At the edge's own wavevector, the next band of its spin lies 0.46 eV lower. Among the states within 0.1 eV of the edge, that vertical distance falls to about 0.26 eV. The other spin's edge lies about 1.71 eV lower.", "HSE06 puts a band edge in another valley, so the masses may differ from these.", "The remaining notes are on the crystal's structure and ground state.", "Started from a learned potential's guess instead, DFT relaxes the crystal into another form, with space group P-1 and 16.66 Å³ per atom, which is 31 meV per atom lower, and which the energy above the hull doesn't count.", "The magnetic order is undecided, since the lowest states are too close to rank with confidence.", "The gap depends on the order: in r²SCAN+U and on the same k-points, another state, with opposed spins and no net moment, has a gap that is 0.06 eV wider."], "on_the_method": {"known_error": "We have no test on magnets or on bands as narrow as its electrons' and holes', whose masses depend strongly on the functional and the U, and whose real carriers often hop as small polarons."}}, "run_times": {"this_property": ["r²SCAN+U single point with band energies, 5 runs (11 atoms, 192 k-points, spin-polarised): from 27 s (bands at 1 k-point) to 91 s (bands at 320 k-points) on 16 vCPUs (Intel Xeon), summing to 3.8 min.", "BoltzTraP2, band interpolation and Boltzmann transport (11 atoms, 3 bands, 102 irreducible k-points): 3 s on 4 vCPUs (Intel Xeon).", "Together these used 61 vCPU-minutes."]}}